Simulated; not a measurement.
{"formula": "CePd2Ge2", "space_group": "I4/mmm", "property": "optical response and colour of a metal", "method": {"name": "r²SCAN", "program": "dft", "known_error": "In our tests on 21 metals, its reflectance near 633 nm missed the measured one by 4 percentage points in the median, but by 19 to 28 in copper, TiN and AuAl₂, and in an earlier test by 38 in VN."}, "notes": ["The spectrum is that of independent particles, without local fields or spin–orbit coupling. The free electrons' damping isn't calculated, but taken as 0.1 eV. The transitions between bands are smeared by 0.1 eV, and their lifetimes, which would smooth peaks and dips, are left out.", "A reflectance is a flat surface's at normal incidence, and the colour is that of its mirror reflection in daylight. They and ε are means over polarisations. The film is free-standing and has that mean ε, and the sunlight is AM1.5G. The sphere is far smaller than the wavelength, and a value for a range is a mean over photon energy.", "These are the figures of the magnetic order that is given, and can change much with that order. The plasma energy and colour can be far off if the moments are false. Correlation, which makes the electrons of a narrow f band heavier, is left out, so the real plasma energies are probably lower. r²SCAN misplaces the f levels of Ce, so the transitions from or to them are unreliable.", "The lowest plasmon is taken as the first energy at which ε₁ rises through zero with an ε₂ under 2, or under 5 if that zero is sharp. The strongest peak of energy loss can lie far higher. Over 8 eV ε₁ often grazes zero, so the plasmon can be many eV wide, and another zero could have counted. Its energy hasn't been tested against measurement.", "The remaining notes are on the crystal's structure and ground state.", "r²SCAN leaves the 4f electron of trivalent Ce at the Fermi level, which can make an insulator a metal. A partly filled 4f shell has several states in r²SCAN, and a calculation can end in one that is up to 0.1 eV per atom above the lowest.", "r²SCAN can give a metal moments that are too large, or that the real one lacks, and can choose the wrong order."], "caution": "The crystal's structure or ground state is in some doubt; see the notes after the results.", "values": {"unscreened_plasma_energy_of_free_electrons_eV": 4.08, "least_unscreened_plasma_energy_over_polarisations_eV": 3.61, "polarisation_of_plasmon_and_onset": "along c", "lowest_plasmon_eV": 14.94, "interband_onset_eV": null, "reflectance_percent": {"450 nm": 35, "550 nm": 49, "633 nm": 56, "650 nm": 58}, "permittivity_at_633_nm": {"ε1": -4.7, "ε2": 11}, "interband_ε2": {"0.5 eV": 59, "0.75 eV": 52, "1 eV": 26, "1.25 eV": 18, "1.5 eV": 18, "2 eV": 11, "3 eV": 8.5, "5 eV": 8.9}, "plasmonic_quality_−ε1/ε2_at_633_nm": 0.43, "colour_CIELAB": {"L*": 75, "a*": 4, "b*": 16, "C*": 16}, "sunlight_absorbed_by_an_opaque_piece_percent": 43, "daylight_through_a_10_nm_film_percent": 44, "width_of_hyperbolic_range_eV": 0.0, "absorption_of_a_small_sphere_in_water_um2_per_um3": {"400 to 700 nm": 24, "700 to 1350 nm": 6.1}, "mean_interband_ε2_from_800_to_2500_nm": 33}, "structure": {"cell": {"a": 4.348, "c": 10.078}, "sites": [["Ce", "2a", 0, 0, 0], ["Pd", "4d", 0, 0.5, 0.25], ["Ge", "4e", 0, 0, 0.3775]], "relaxed_in": "r²SCAN", "starting_structure": "a calculated one from the Materials Project"}, "ground_state": {"method": "r²SCAN", "program": "dft", "energy_above_hull_meV_per_atom": 0, "magnetic_order": "antiferromagnetic"}, "notes_on_the_results": {"notes": ["The free electrons' plasma energy is 4.08 eV (3.6 across c and 4.9 along c). The plasmon is given for light polarised along c, where the crystal conducts best. That polarisation's ε₁ first rises through zero at 2.77 eV, but with an ε₂ of 6.3 that is too damped to count as a plasmon. The lowest zero that is sharp, or has little loss, is the plasmon at 14.94 eV.", "Up to 8 eV, the mean ε₂ of the transitions between bands has a local peak of 9.9 at 4.3 eV. For light polarised along c, the ε₂ of the transitions between bands is already over 1 at 0.3 eV, the lowest energy that is looked at, so no onset is given. A clear window, in which it stays under 1 just above the plasmon, is looked for only where the plasmon lies under 5 eV.", "At 633 nm, by axis, ε is −2.6 + 12i across c and −9.0 + 8.9i along c. Depending on the polarisation, it reflects 50% across c and 67% along c, a contrast of 17 points.", "Between 0.5 and 5 eV, a small sphere of it in water absorbs with its most prominent peak at 2.38 eV, where its cross-section for each volume is 32 μm² per μm³ and ε is −3.5 + 5.6i for the polarisation that absorbs most. By 5 eV that cross-section has risen further, to 48. The sphere's plasmon needs ε₁ near −3.5 and a small ε₂.", "From 5.09 eV to 5.90 eV, ε₁ is negative for one polarisation and positive for another, and that is the widest of several such stretches. But to count as hyperbolic it has to be larger in size than ε₂ in both, and no such range is 0.05 eV wide. Within that stretch it comes nearest at 5.48 eV, where ε is −0.47 + 7.7i across c and 1.4 + 8.5i along c.", "The remaining notes are on the crystal's structure and ground state.", "Learned potentials relaxed some other structures of this formula and put them higher, and DFT didn't calculate them, so one may still be lower."]}, "run_times": {"this_property": ["r²SCAN single point with independent-particle optics (10 atoms, 480 k-points, 100 empty bands, spin-polarised): 94 min on 16 vCPUs (AMD EPYC)."]}}